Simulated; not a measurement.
{"formula": "Rb6Co3Cl14", "space_group": "P1", "property": "magnetic ground state among collinear orders", "method": {"name": "r²SCAN+U+rVV10 (U = 2.3 eV on Co)", "program": "dft", "known_error": "On oxides and halides with a U in our tests, it told rightly whether a magnet has a net moment or is an antiferromagnet in 158 of 184, missed measured ordered moments by 0.3 μB on average, and gave an order to 10 of 11 that really have none. Its competing phases and elements may have used any of our builds. Put on one zero, their energies agreed within 0.13 meV per atom in nine of ten, but about one magnetic run in fifty ended in another state."}, "notes": ["The moments are spins alone, and a site's is that within a sphere whose radius is about 0.4 of its atom's shortest bond.", "A label such as Co1 counts that element's sites, in the structure's order.", "In our tests on five chlorides and bromides, the gap in r²SCAN with a U was up to 1.5 eV too narrow.", "With a U, an order of the d orbitals can distort a crystal far more than it really does."], "caution": "Some of these results are doubtful; see the notes after them.", "structure": {"cell": {"a": 6.091, "b": 11.355, "c": 11.444, "alpha": 60.49, "beta": 89.45, "gamma": 89.57}, "sites": [["Rb", "1a", 0, 0, 0], ["Rb", "1a", 0.002, 0.484, 0.4109], ["Rb", "1a", 0.0118, 0.8932, 0.5122], ["Rb", "1a", 0.4586, 0.2648, 0.2721], ["Rb", "1a", 0.4619, 0.7576, 0.8718], ["Rb", "1a", 0.464, 0.3599, 0.7804], ["Co", "1a", 0.0294, 0.4606, 0.9767], ["Co", "1a", 0.5525, 0.7914, 0.3059], ["Co", "1a", 0.7221, 0.1262, 0.6412], ["Cl", "1a", 0.1417, 0.5973, 0.7593], ["Cl", "1a", 0.1434, 0.5444, 0.1113], ["Cl", "1a", 0.1469, 0.2428, 0.0551], ["Cl", "1a", 0.192, 0.7914, 0.301], ["Cl", "1a", 0.5023, 0.0531, 0.8446], ["Cl", "1a", 0.5021, 0.3254, 0.5167], ["Cl", "1a", 0.5034, 0.001, 0.5687], ["Cl", "1a", 0.6586, 0.459, 0.9781], ["Cl", "1a", 0.6613, 0.7133, 0.1762], ["Cl", "1a", 0.6621, 0.6658, 0.5123], ["Cl", "1a", 0.6685, 0.9954, 0.2408], ["Cl", "1a", 0.9414, 0.1969, 0.4394], ["Cl", "1a", 0.9418, 0.2527, 0.7115], ["Cl", "1a", 0.943, 0.9298, 0.7664]], "relaxed_in": "r²SCAN+U+rVV10 (U = 2.3 eV on Co)", "starting_structure": "a calculated one from the Alexandria database"}, "values": {"magnetic_order": "ferrimagnetic", "kind_of_order_is_decided_in_this_method": false, "net_moment_μB_per_formula_unit": 5.0, "magnetisation_T": 0.085, "site_moments_μB": {"Co1": -2.58, "Co2": 2.85, "Co3": 2.99, "Cl8": -0.05, "Cl4": 0.15, "Cl2": -0.03, "Cl3": -0.04, "Cl1": -0.04, "Cl10": 0.17, "Cl9": 0.19, "Cl11": 0.18, "Cl14": 0.13, "Cl12": 0.11, "Cl13": 0.13, "Cl7": 0.13, "Cl6": 0.12, "Cl5": 0.11}, "list_of_orders": [{"order": "the ground state's order (spins opposed in none of the Co1–Co1 pairs at 6.09 Å, none of the Co2–Co3 pairs at 6.65 Å and all of the Co1–Co3 pairs at 6.83 Å)", "energy_meV_per_magnetic_atom": -0.4}, {"order": "spins opposed in none of the Co1–Co1 pairs at 6.09 Å, all of the Co2–Co3 pairs at 6.65 Å and none of the Co1–Co3 pairs at 6.83 Å", "energy_meV_per_magnetic_atom": -0.2}, {"order": "parallel spins", "energy_meV_per_magnetic_atom": 0}, {"order": "spins opposed in all of the Co1–Co1 pairs at 6.09 Å, none of the Co2–Co3 pairs at 6.65 Å and all of the Co1–Co3 pairs at 6.83 Å", "energy_meV_per_magnetic_atom": 1.0}]}, "ground_state": {"method": "r²SCAN+U+rVV10", "program": "dft", "energy_above_hull_meV_per_atom": 57}, "notes_on_the_results": {"notes": ["By their coarse meshes of k-points, the list's energies can be several meV off.", "The crystal's relaxation began in space group P3 with 23 atoms in the primitive cell, and didn't keep that symmetry.", "The magnetic order is undecided, since the lowest states are too close to rank with confidence. One of them has a net moment of 3.0 μB per formula unit, and the values are for another. Spins are parallel out to 6.69 Å, and opposed in all of the Co1–Co3 pairs at 6.83 Å and in all at 6.87 Å.", "This is the lowest state found from 34 collinear starts. The list's distances and energies, per Co, are from rougher runs with fewer k-points, on one structure close to the final one. With the two compared states relaxed and with the full k-points, this state lies 0.3 meV per Co below parallel spins. In the rougher runs, an opposed order at +1.1 meV per Co has a gap in r²SCAN+U+rVV10 that is 0.06 eV wider than parallel spins'. The list leaves out further states.", "Parallel spins end 40 meV per Co lower from a later start than from their first one, which may come from another structure, other moments or another filling of the orbitals.", "The electrons with a U may settle in several states, and this is the lowest that a search found in this cell. The orbitals with a U have less symmetry than the starting structure, and the atoms were free to follow. A run that starts from free atoms' orbitals, with high parallel spins, ends instead in a metal. That lies 6 meV per atom above the lowest state that a search of the orbitals finds, with both on a starting guess that a learned potential had relaxed and DFT hadn't."]}}